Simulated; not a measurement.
{"formula": "C11H12Cl2N2OS2", "space_group": "P-1", "property": "Bader charges", "method": {"name": "r²SCAN+rVV10, with Bader's analysis of the density", "program": "our DFT code", "known_error": "In our tests on over 100 crystals, our DFT code's and VASP's mean charges of an element differed by 0.01 e in the median, and by about 0.3 e at most, in perchlorates, where our DFT code's match a calculation with all the electrons."}, "notes": ["Sites are numbered by element in the order of the structure's list, and are given only where an element's atoms differ by 0.05 e or more.", "A Bader charge is not an oxidation state: in a salt it's usually smaller, and in an alloy it also counts how the atoms share the space.", "Our own script averages the atoms' charges, and gives any maximum of the density on a bond between two like atoms of a non-metal or metalloid to those atoms.", "The remaining notes are on the crystal's structure and ground state.", "In a crystal of molecules, the gap in r²SCAN+rVV10 was typically 35 to 45% narrower than by G₀W₀ in our tests."], "values": {"mean_charges_e": {"C": 0.19, "H": 0.08, "O": -1.22, "N": -0.86, "S": 0.18, "Cl": -0.23}, "charges_of_unlike_sites_e": {"C1": 0.02, "C2": -0.01, "C3": 0.4, "C4": -0.15, "C5": 0.09, "C6": 0.33, "C7": -0.01, "C8": 1.48, "C9": 0.08, "C10": 0.02, "C11": -0.14, "H1": 0.1, "H2": 0.09, "H3": 0.07, "H4": 0.08, "H5": 0.06, "H6": 0.07, "H7": 0.06, "H8": 0.03, "H9": 0.07, "H10": 0.1, "H11": 0.09, "H12": 0.13, "N1": -0.9, "N2": -0.81}, "mean_basin_volumes_Å3": {"C": 9.4, "H": 6.4, "O": 17.1, "N": 11.9, "S": 23.3, "Cl": 31.0}}, "structure": {"cell": {"a": 8.769, "b": 8.965, "c": 10.069, "alpha": 66.56, "beta": 68.85, "gamma": 74.16}, "sites": [["C", "2i", 0.1079, 0.4683, 0.2339], ["C", "2i", 0.1245, 0.4003, 0.3789], ["C", "2i", 0.1305, 0.0236, 0.6521], ["C", "2i", 0.1842, 0.0676, 0.2], ["C", "2i", 0.2198, 0.5674, 0.1189], ["C", "2i", 0.2446, 0.1767, 0.815], ["C", "2i", 0.2521, 0.4324, 0.4106], ["C", "2i", 0.263, 0.3804, 0.5674], ["C", "2i", 0.3479, 0.5992, 0.1505], ["C", "2i", 0.3643, 0.5324, 0.2955], ["C", "2i", 0.3756, 0.8313, 0.5096], ["H", "2i", 0.006, 0.4473, 0.2101], ["H", "2i", 0.0335, 0.3271, 0.4681], ["H", "2i", 0.1366, 0.1869, 0.1298], ["H", "2i", 0.1887, 0.0753, 0.3037], ["H", "2i", 0.1792, 0.0724, 0.8882], ["H", "2i", 0.1943, 0.2783, 0.8591], ["H", "2i", 0.308, 0.0254, 0.1374], ["H", "2i", 0.376, 0.1412, 0.8094], ["H", "2i", 0.4075, 0.9406, 0.4125], ["H", "2i", 0.4017, 0.7224, 0.4776], ["H", "2i", 0.4426, 0.8134, 0.5885], ["H", "2i", 0.4643, 0.5574, 0.3192], ["O", "2i", 0.2995, 0.4744, 0.6095], ["N", "2i", 0.2228, 0.2301, 0.6651], ["N", "2i", 0.2542, 0.1013, 0.6056], ["S", "2i", 0.0646, 0.9125, 0.2391], ["S", "2i", 0.1569, 0.852, 0.6013], ["Cl", "2i", 0.1958, 0.6513, 0.9398], ["Cl", "2i", 0.4835, 0.7293, 0.0106]], "relaxed_in": "r²SCAN+rVV10", "starting_structure": "a measured one from the Crystallography Open Database"}, "ground_state": {"method": "r²SCAN+rVV10", "program": "our DFT code", "energy_above_hull_meV_per_atom": 317, "magnetic_order": "none"}, "notes_on_the_results": {"notes": ["The remaining notes are on the crystal's structure and ground state.", "Its volume ends 5% smaller than in the measured structure from which it began. The calculation leaves out thermal and zero-point expansion."]}, "run_times": {"this_property": ["Our DFT code, r²SCAN+rVV10 single point with Bader charges (60 atoms, 72 k-points): 43 s on 16 vCPUs (AMD EPYC)."]}}